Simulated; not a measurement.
{"formula": "La9YSn2", "space_group": "P4/mmm", "property": "relaxed structure and formation energy", "method": {"name": "r²SCAN", "program": "dft", "known_error": "On alloys and other crystals with few anions or none in our tests, it missed measured formation enthalpies by 0.05 eV per atom and volumes by 1.5% on average. Its competing phases and elements may have used any of our builds. Put on one zero, their energies agreed within 0.13 meV per atom in nine of ten, but about one magnetic run in fifty ended in another state."}, "notes": ["A learned potential took the relaxation's first steps, and DFT finished it. No distortion of lower symmetry was looked for, except any that an order of spins or orbitals brings, so the crystal may be unstable against one.", "The values with spin–orbit coupling rest on a further run, with no atom moved and the spins started along c. All the others leave it out.", "The hull is built from a list of measured and predicted phases of these elements, in the same method. Most of those were relaxed by a learned potential and then loosely by DFT, which in a few left the potential's cell as it was.", "In our tests the cohesive energies of 22 transition metals missed by 0.4 eV per atom on average, and a compound carries its elements' errors in proportion.", "The states at the Fermi level are averaged over about 0.1 eV.", "A label such as La1 counts that element's sites, in the structure's order.", "The formation energy is relative to double hcp La, hcp Y (ferromagnetic in r²SCAN, unlike the real metal; the moments lower that metal by about 40 meV per Y atom) and grey Sn.", "Our list of phases has no other structure of this formula, so none was compared.", "r²SCAN puts grey tin, the reference for Sn, about 0.1 eV per atom too far below white tin, the metal (against the real difference in Mehl et al., arXiv:2010.07168). So a metal's formation energy can be about 0.1 eV too high for each Sn atom, as our fit to measured intermetallics also finds, with a wide scatter. That changes its energy above the hull only where elemental Sn is a competing phase."], "caution": "Some of these results are doubtful; see the notes after them.", "structure": {"cell": {"a": 5.108, "c": 15.56}, "sites": [["La", "1a", 0, 0, 0], ["La", "2e", 0, 0.5, 0.5], ["La", "2g", 0, 0, 0.3404], ["La", "4i", 0, 0.5, 0.1767], ["Y", "1c", 0.5, 0.5, 0], ["Sn", "2h", 0.5, 0.5, 0.3394]], "relaxed_in": "r²SCAN", "before_relaxation": {"source": "a calculated one from the Alexandria database", "space_group": "P4/mmm", "cell": {"a": 5.072, "c": 15.51}, "sites": [["La", "1a", 0, 0, 0], ["La", "2e", 0, 0.5, 0.5], ["La", "2g", 0, 0, 0.3382], ["La", "4i", 0, 0.5, 0.1752], ["Y", "1c", 0.5, 0.5, 0], ["Sn", "2h", 0.5, 0.5, 0.338]]}}, "values": {"formation_energy_eV_per_atom": -0.343, "energy_above_hull_meV_per_atom": 35, "cohesive_energy_eV_per_atom": 4.18, "band_gap_eV": 0.0, "states_at_fermi_level_per_eV_per_atom": 1.11, "unenhanced_sommerfeld_coefficient_mJ_per_K2_per_mol_of_atoms": 2.61, "density_g_per_cm3": 6.45, "volume_Å3_per_atom": 33.83, "magnetic_order": "antiferromagnetic", "kind_of_order_is_decided_in_this_method": true, "net_moment_μB_per_formula_unit": 0.0, "formation_energy_with_spin_orbit_eV_per_atom": -0.343, "band_gap_with_spin_orbit_eV": 0.0, "states_at_fermi_level_with_spin_orbit_per_eV_per_atom": 1.1, "dimensions_of_bonding": 3, "is_polar": false, "nearest_neighbours_Å": {"La–La": 3.56, "La–Sn": 3.57, "La–Y": 3.61}, "neighbours": {"La1": "4 Y at 3.61 Å and 8 La at 3.75 Å [cuboctahedron]", "La2": "8 La (4 at 3.56 and 4 at 3.61 Å) and 4 Sn at 3.57 Å [cuboctahedron]", "La3": "8 La (4 at 3.56 and 4 at 3.61 Å) and 4 Sn at 3.61 Å [cuboctahedron]", "La4": "2 Sn at 3.60 Å, 8 La (6 at 3.61 and 2 at 3.75 Å) and 2 Y at 3.75 Å", "Y": "12 La (4 at 3.61 and 8 at 3.75 Å) [cuboctahedron]", "Sn": "12 La (4 at 3.57, 4 at 3.60 and 4 at 3.61 Å) [cuboctahedron]"}, "energy_above_that_mixture_meV_per_atom": 35}, "notes_on_the_results": {"notes": ["DFT often gives a metal weak moments that the real one lacks, so this one's may not be real."]}, "run_times": {"relaxation_and_ground_state": ["The learned potential PET-MAD, first guess at the structure, which DFT may not use (12 atoms): 14 s on 4 vCPUs (AMD EPYC).", "r²SCAN single point, 13 runs (12 atoms): from 17 s (100 k-points, light settings) to 91 s (150 k-points, spin-polarised, light settings) on 4 vCPUs (AMD EPYC), summing to 12 min.", "r²SCAN single point, 9 runs (spin-polarised): from 22 s (12 atoms, 100 k-points, light settings) to 1.9 min (24 atoms, 147 k-points) on 16 vCPUs (AMD EPYC), summing to 8.8 min.", "r²SCAN relaxation, 2 runs (spin-polarised): 65 s (12 atoms, 128 k-points, 5 steps) and 72 s (24 atoms, 64 k-points, 4 steps) on 16 vCPUs (AMD EPYC).", "r²SCAN single point with band energies (24 atoms, 147 k-points, bands at 49 k-points, spin-polarised): 3.1 min on 16 vCPUs (AMD EPYC).", "r²SCAN single point with density of states (24 atoms, 25 k-points, 200-point k-mesh for the density of states, spin-polarised): 56 s on 16 vCPUs (AMD EPYC).", "r²SCAN+SOC single point with density of states (24 atoms, 25 k-points, 200-point k-mesh for the density of states): 4.3 min on 16 vCPUs (AMD EPYC).", "Together these used 6.0 vCPU-hours."]}}